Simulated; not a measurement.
{"formula": "Tl2HfI5Cl", "space_group": "I4mm", "property": "effective masses", "method": {"name": "r²SCAN+rVV10 without spin–orbit coupling or phonons, as the bare bands' conductivity masses, averaged over each edge's carriers at 300 K", "program": "The DFT code and BoltzTraP2 26.3.1", "known_error": "Without spin–orbit coupling, masses in compounds of Tl, Pb, Bi, Po or At can be far off, and in our tests on two lead chalcogenides were about four times the measured ones or more."}, "notes": ["A carrier's mass is the harmonic mean over directions.", "The distance to the next band is the least at one k-point, among the states within 0.1 eV of the edge.", "Spin–orbit coupling on its heavy atoms can change the masses markedly.", "Coordinates of k are in the reciprocal axes of the conventional cell.", "The remaining notes are on the crystal's structure and ground state.", "The gap of a halide in r²SCAN+rVV10 is typically 25 to 35% too narrow, by our tests.", "With spin–orbit coupling a gap in r²SCAN+rVV10 is usually too narrow, so it needn't be nearer the real one than the gap without."], "caution": "Some of these results are doubtful; see the notes after them.", "structure": {"cell": {"a": 8.081, "c": 10.453}, "sites": [["Tl", "4b", 0, 0.5, 0], ["Hf", "2a", 0, 0, 0.2332], ["I", "2a", 0, 0, 0.9651], ["I", "8c", 0.2488, 0.2488, 0.2227], ["Cl", "2a", 0, 0, 0.4619]], "relaxed_in": "r²SCAN+rVV10", "starting_structure": "a calculated one from the Alexandria database"}, "values": {"electron_mass_mₑ": 1.0, "electron_masses_by_direction_mₑ": {"in the ab plane": 0.72, "along c": 4.6}, "electron_density_of_states_mass_mₑ": 1.3, "effective_density_of_conduction_states_at_300_K_per_cm3": 3.7e+19, "conduction_bottom_at": "Γ", "distance_to_the_next_conduction_band_eV": 0.26, "hole_mass_mₑ": 0.75, "hole_masses_by_direction_mₑ": {"in the ab plane": 0.88, "along c": 0.58}, "hole_density_of_states_mass_mₑ": 2.3, "effective_density_of_valence_states_at_300_K_per_cm3": 8.6e+19, "valence_top_at": "zone-boundary point k = (0.5, 0.5, 0)", "distance_to_the_next_valence_band_eV": 0.0}, "ground_state": {"method": "r²SCAN+rVV10", "program": "dft", "energy_above_hull_meV_per_atom": 46, "magnetic_order": "none"}, "notes_on_the_results": {"notes": ["With spin–orbit coupling the valence top is at Γ, so the holes' masses may differ from these.", "The remaining notes are on the crystal's structure and ground state.", "The crystal's relaxation moved far from the starting structure.", "The crystal's strongest bonds, judged by their lengths, formed layers before its relaxation, and now form a three-dimensional network."]}, "run_times": {"this_property": ["r²SCAN+rVV10 single point with band energies (9 atoms, 3×3×3 k-mesh, bands at 22 k-points): 19 s on 4 vCPUs (Intel Xeon).", "r²SCAN+rVV10 single point with band energies, 5 runs (9 atoms, 3×3×3 k-mesh): from 16 s to 46 s (both of those: bands at 320 k-points) on 16 vCPUs, summing to 2.4 min.", "BoltzTraP2, band interpolation and Boltzmann transport (9 atoms, 6 bands, 505 irreducible k-points): 13 s on 4 vCPUs (AMD EPYC).", "Together these used 40 vCPU-minutes."]}}